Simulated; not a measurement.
{"formula": "YIn2GaBr6", "space_group": "R3", "property": "effective masses", "method": {"name": "r²SCAN+rVV10 without spin–orbit coupling or phonons, as the bare bands' conductivity masses, averaged over each edge's carriers at 300 K", "program": "The DFT code and BoltzTraP2 26.3.1", "known_error": "In our tests against HSE06 with spin–orbit coupling, r²SCAN's mean masses were 8% off for the electrons of 12 semiconductors and 13% off for the holes of nine, which were mostly too light."}, "notes": ["A carrier's mass is the harmonic mean over directions.", "The distance to the next band is the least at one k-point, among the states within 0.1 eV of the edge.", "Spin–orbit coupling on its heavy atoms can change the masses markedly.", "Coordinates of k are in the reciprocal axes of the conventional cell.", "The remaining notes are on the crystal's structure and ground state.", "The gap of a halide in r²SCAN+rVV10 is typically 25 to 35% too narrow, by our tests."], "caution": "The crystal's structure or ground state is in some doubt; see the notes after the results.", "structure": {"cell": {"a": 8.076, "c": 18.182}, "sites": [["Y", "3a", 0, 0, 0], ["In", "3a", 0, 0, 0.2306], ["In", "3a", 0, 0, 0.7131], ["Ga", "3a", 0, 0, 0.4888], ["Br", "9b", 0.0475, 0.6356, 0.7626], ["Br", "9b", 0.0795, 0.3443, 0.5878]], "relaxed_in": "r²SCAN+rVV10", "starting_structure": "a calculated one from the Alexandria database"}, "values": {"electron_mass_mₑ": 1.6, "electron_masses_by_direction_mₑ": {"in the ab plane": 3.1, "along c": 0.81}, "electron_density_of_states_mass_mₑ": 4.5, "effective_density_of_conduction_states_at_300_K_per_cm3": 2.4e+20, "conduction_bottom_at": "near k = (0.19, 0.07, 1.5)", "distance_to_the_next_conduction_band_eV": 0.35, "hole_mass_mₑ": 0.97, "hole_masses_by_direction_mₑ": {"in the ab plane": 0.7, "along c": 4.2}, "hole_density_of_states_mass_mₑ": 1.1, "effective_density_of_valence_states_at_300_K_per_cm3": 3e+19, "valence_top_at": "zone-boundary point k = (0, 0, 1.5)", "distance_to_the_next_valence_band_eV": 0.17}, "ground_state": {"method": "r²SCAN+rVV10", "program": "dft", "energy_above_hull_meV_per_atom": 79, "magnetic_order": "none"}, "notes_on_the_results": {"notes": ["The remaining notes are on the crystal's structure and ground state.", "The crystal's relaxation moved far from the starting structure."]}, "run_times": {"this_property": ["r²SCAN+rVV10 single point with band energies, 2 runs (10 atoms, 3×3×3 k-mesh): 5 s (bands at 1 k-point) and 21 s (bands at 30 k-points) on 4 vCPUs (Intel Xeon).", "r²SCAN+rVV10 single point with band energies, 4 runs (10 atoms, 3×3×3 k-mesh): from 17 s (bands at 224 k-points) to 47 s (bands at 320 k-points) on 16 vCPUs (Intel Xeon), summing to 2.0 min.", "BoltzTraP2, band interpolation and Boltzmann transport (10 atoms, 6 bands, 486 irreducible k-points): 6 s on 4 vCPUs (AMD EPYC).", "Together these used 34 vCPU-minutes."]}}